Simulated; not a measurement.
{"formula": "U2IrC2", "space_group": "I4/mmm", "property": "phonon-limited electrical resistivity", "method": {"name": "An attempt at harmonic phonons and their coupling to each spin's electrons by linear response in PBEsol, without spin–orbit coupling, and then at the Boltzmann equation with the spins held as they came out, whose result our own script scales to the converged plasma energies", "program": "dft"}, "notes": ["Magnons and disorder of the spins are left out. They add to the resistivity and mix the two spins' currents, the more so the nearer the ordering temperature is, which isn't calculated here. PBEsol treats the f electrons of U as ordinary band electrons, which is wrong where they are nearly localised. Spin–orbit coupling, which mixes the spins, is left out too, and may matter with U and Ir.", "These numbers are for spins that are held in order, which can itself make directions differ. If the real crystal orders only below 300 K, or not at all, then at 300 K its current isn't polarised, and any disordered moments may scatter more than the phonons do.", "It's in PBEsol since we don't run r²SCAN's linear response on magnets.", "The remaining notes are on the crystal's structure and ground state.", "A partly filled 5f shell has several states in r²SCAN, and a calculation can end in one that is up to 0.1 eV per atom above the lowest, with another gap and another ranking of the magnetic orders. In our tests, r²SCAN's volumes for metals with moments on uranium ran from 4% too small to 7% too large. In our tests against measurement, r²SCAN bound uranium's carbides too weakly, by 0.05 to 0.3 eV per atom, and most where they have least carbon.", "DFT can miss strong correlation in the 5f bands of uranium, so the real states at the Fermi level may be quite different.", "r²SCAN can give a metal moments that are too large, or that the real one lacks, and can choose the wrong order."], "caution": "Some of these results are doubtful; see the notes after them.", "structure": {"cell": {"a": 3.494, "c": 12.516}, "sites": [["U", "4e", 0, 0, 0.3542], ["Ir", "2a", 0, 0, 0], ["C", "4e", 0, 0, 0.1697]], "relaxed_in": "r²SCAN", "starting_structure": "a measured one from the Crystallography Open Database"}, "values": {"resistivity_300K_microohm_cm": null}, "ground_state": {"method": "r²SCAN", "program": "dft", "energy_above_hull_meV_per_atom": 0, "magnetic_order": "ferromagnetic"}, "notes_on_the_results": {"notes": ["No value is given. PBEsol loses or turns 51% of its moments, so the response would be of another state than the ground state's. Either state may be the real one.", "Its Fermi surface has features that are too fine for the mesh. There were 3 runs, in which the phonons' mesh, the k-points and the Fermi surface's mesh stood for supercells of the following widths. At 12, 37 and 98 Å, the Fermi surface wasn't well resolved. At 12, 37 and 147 Å, the same happened. At 12, 37 and 197 Å, the run lacked the memory. The run's numbers follow all the same. They may be far off.", "The DFT code relaxed the crystal again in PBEsol, starting from the ground state's magnetic order, where its volume is 5.0% smaller. The moments within its atoms' spheres are 54% below the ground state's, and its net moment is 1.44 μB per formula unit, against the ground state's 2.65. Linear response gave its harmonic phonons and their coupling to each spin's electrons, on a mesh that stands for a supercell 12 Å wide.", "With the spins held as they came out, the Boltzmann equation gives a perfect crystal 31.5 μΩ cm from phonons at 300 K, as the inverse of its mean conductivity. It is 24.8 in the plane of a and b, and 68.3 along c. The mean free path, weighted by the current, is 6.77 nm.", "Carriers, in PBEsol: those of the majority spin have a plasma energy of 1.48 eV and 1.49 states per eV per atom, with λ = 0.39 and λ_tr = 0.43. Those of the minority have a plasma energy of 2.39 eV and 0.33 states per eV per atom, with λ = 0.23 and λ_tr = 0.23. λ_tr counts each collision by how much it turns the current.", "By Ziman's formula, each spin's conductivity goes as its plasma energy squared over λ_tr. If only phonons scatter, and no collision flips a spin, the current's spin polarisation is then −66% in the mean over directions, and runs from −71% to −37% with the direction.", "By Drude's formula, the resistivity is scaled from the plasma energies on the Fermi surface's mesh to the converged ones. On half as many points along each axis of that mesh, it differs by up to 1%. For any spin that carries much of the current, the full mesh's density of states is within 3% of the converged one. These numbers are from the run at 12, 37 and 147 Å. The phonons were calculated directly at none of the wavevectors that would double the primitive cell, so an instability there could be missed.", "The remaining notes are on the crystal's structure and ground state.", "The ground state's moments on uranium are the spins alone, without the orbital moments that spin–orbit coupling brings. The real moments on uranium, and their order, may be quite different, and in many such metals they vanish.", "Spin–orbit coupling takes the ground state's density of states at the Fermi level from 0.67 to 0.87 per eV per atom. So large a change may come from a sharp peak, and is then unreliable."], "on_the_method": {"known_error": "It leaves out magnons and disorder of the spins, and in our tests it gave 0.24 to 0.79 times the measured resistivities of seven magnets that are ordered at 300 K, and Fe's current a polarisation of 21%, against 77% measured in a film (arXiv:2412.20531), but no crystal in those tests has f electrons among its bands. Those runs had passed the checks that this one failed."}}, "run_times": {"this_property": ["PBEsol single point, 2 runs (5 atoms, spin-polarised): 5 s (147 k-points) and 13 s (1,200 k-points) on 4 vCPUs (Intel Xeon).", "PBEsol relaxation (5 atoms, 512 k-points, spin-polarised, 9 steps): 48 s on 4 vCPUs (AMD EPYC 9R45).", "PBEsol DFPT electron–phonon coupling with its ground state and Boltzmann resistivity, 2 runs (5 atoms, 675 k-points, 25-point q-mesh, spin-polarised): 26 min (12,800-point fine k- and q-mesh) and 2.0 h (43,200-point fine k- and q-mesh) on 60 vCPUs (Intel Xeon).", "PBEsol DFPT electron–phonon coupling with its ground state and Boltzmann resistivity, out of memory (5 atoms, 675 k-points, 25-point q-mesh, spin-polarised): 16 min on 60 vCPUs (Intel Xeon).", "Together these used 160 vCPU-hours."]}}